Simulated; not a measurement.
{"formula": "BiScS3", "space_group": "R3c", "property": "a calculation that gave no result", "of": {"calculation": "a search for hops in a learned potential", "settings": {"ion": "S", "by": "interstitial"}}, "method": {"name": "a search for hops in a learned potential, for the crystal as relaxed in r²SCAN", "program": "UPET 0.3.1, and the DFT code"}, "notes": ["The remaining notes are on the crystal's structure and ground state.", "Without spin–orbit coupling, the gap in r²SCAN of a compound of Pb, Bi or Po can be far wider than the real one, as it is in PbTe and Bi₂Te₃.", "With spin–orbit coupling a gap in r²SCAN is usually too narrow, so it needn't be nearer the real one than the gap without."], "structure": {"cell": {"a": 6.83, "c": 17.834}, "sites": [["Bi", "6a", 0, 0, 0], ["Sc", "6a", 0, 0, 0.1996], ["S", "18b", 0.0614, 0.3481, 0.2727]], "relaxed_in": "r²SCAN", "starting_structure": "a calculated one, made by putting other elements into a structure from the Materials Project or the Crystallography Open Database and relaxing it with the learned potential PET-OMat"}, "ground_state": {"method": "r²SCAN", "program": "dft", "energy_above_hull_meV_per_atom": 38, "magnetic_order": "none"}, "notes_on_the_results": {"notes": ["No barrier is given for interstitial S, since the learned potential PET-MAD lets the extra S bond to another, as a neutral atom would and an ion wouldn't, so it may have missed the ion's own hops. So DFT had no sound path to calculate. The search ran in the learned potential PET-MAD, in a supercell of 80 atoms that repeats every 13.7 Å, with the crystal's lattice held. The interstitial and its saddles were then relaxed again in a cell of 320 atoms (19.8 Å), whose energies are given. The potential has no notion of charge. The interstitial can rest in several forms. Form A is a pair of S atoms 2.07 Å apart that share one S site. Form B, which is 0.46 eV higher, is a pair of S atoms 2.07 Å apart that share one S site. Form C, which is 0.51 eV higher, is a pair of S atoms 2.04 Å apart that share one S site. Energies are counted from the interstitial's lowest form. The interstitial's lowest hops are one from form A to form B, in which 3 atoms move together, by 2.64, 1.05 and 0.95 Å, with its saddle at 0.46 eV; one from form A to form A, in which 3 atoms move together, by 1.88, 1.09 and 1.05 Å, at 0.47 eV; one from form A to form B, in which the interstitial only turns in place, 2 atoms moving by 1.08 and 0.99 Å, at 0.48 eV; one from form A to form B, in which 3 atoms move together, by 2.91, 1.09 and 0.95 Å, at 0.48 eV; one from form B to form C, of 1.60 Å, at 0.71 eV. Of 26 candidate hops, 13 were followed to a saddle. The search dropped 4 of the 26 beforehand, for lying over about 5 eV halfway or for sliding to another resting place. As the potential relaxes them, without DFT, the hops that it followed to a saddle cross the crystal along ⟨−1 1 1⟩ at 0.47 eV. That figure doesn't count as a value. Every barrier, place, length and energy here, but the perfect crystal's, comes from structures that the learned potential relaxed and DFT didn't. In the supercell the potential has 0.47 eV for the saddle that limits its own easiest path, and on the same structures, with no atom moved, a second potential, PET-OMat, has 0.46 eV."]}, "run_times": {"this_calculation": ["The learned potential PET-MAD, relaxations and nudged elastic bands for an interstitial's hops, then single points of the smaller cell in PET-OMat (81 atoms, at least 13 paths, minima and saddles relaxed again with 321 atoms): 1.8 h on 16 vCPUs (AMD EPYC)."]}}